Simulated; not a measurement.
{"formula": "Y2MgPt3Ge4", "space_group": "P-4m2", "property": "optical response and colour of a metal", "method": {"name": "r²SCAN", "program": "dft", "known_error": "In our tests on 21 metals, its reflectance near 633 nm missed the measured one by 4 percentage points in the median, but by 19 to 28 in copper, TiN and AuAl₂, and in an earlier test by 38 in VN."}, "notes": ["The spectrum is that of independent particles, without local fields or spin–orbit coupling. The free electrons' damping isn't calculated, but taken as 0.1 eV. The transitions between bands are smeared by 0.1 eV, and their lifetimes, which would smooth peaks and dips, are left out.", "A reflectance is a flat surface's at normal incidence, and the colour is that of its mirror reflection in daylight. They and ε are means over polarisations. The film is free-standing and has that mean ε, and the sunlight is AM1.5G. The sphere is far smaller than the wavelength, and a value for a range is a mean over photon energy.", "The lowest plasmon is taken as the first energy at which ε₁ rises through zero with an ε₂ under 2, or under 5 if that zero is sharp. The strongest peak of energy loss can lie far higher. Over 8 eV ε₁ often grazes zero, so the plasmon can be many eV wide, and another zero could have counted. Its energy hasn't been tested against measurement."], "structure": {"cell": {"a": 4.108, "c": 11.079}, "sites": [["Y", "2g", 0, 0.5, 0.2471], ["Mg", "1a", 0, 0, 0], ["Pt", "1b", 0.5, 0.5, 0], ["Pt", "2g", 0, 0.5, 0.6329], ["Ge", "1c", 0.5, 0.5, 0.5], ["Ge", "1d", 0, 0, 0.5], ["Ge", "2g", 0, 0.5, 0.8531]], "relaxed_in": "r²SCAN", "starting_structure": "a calculated one from the Alexandria database"}, "values": {"unscreened_plasma_energy_of_free_electrons_eV": 4.49, "least_unscreened_plasma_energy_over_polarisations_eV": 3.7, "polarisation_of_plasmon_and_onset": "across c", "lowest_plasmon_eV": 15.95, "interband_onset_eV": null, "reflectance_percent": {"450 nm": 45, "550 nm": 46, "633 nm": 45, "650 nm": 46}, "permittivity_at_633_nm": {"ε1": 1.7, "ε2": 14}, "interband_ε2": {"0.5 eV": 57, "0.75 eV": 41, "1 eV": 28, "1.25 eV": 16, "1.5 eV": 14, "2 eV": 13, "3 eV": 12, "5 eV": 8.3}, "colour_CIELAB": {"L*": 73, "a*": -1, "b*": 1, "C*": 2}, "sunlight_absorbed_by_an_opaque_piece_percent": 44, "daylight_through_a_10_nm_film_percent": 31, "width_of_hyperbolic_range_eV": 0.0, "absorption_of_a_small_sphere_in_water_um2_per_um3": {"400 to 700 nm": 17, "700 to 1350 nm": 7.9}, "mean_interband_ε2_from_800_to_2500_nm": 29}, "ground_state": {"method": "r²SCAN", "program": "dft", "energy_above_hull_meV_per_atom": 49, "magnetic_order": "none"}, "notes_on_the_results": {"notes": ["The free electrons' plasma energy is 4.49 eV (4.8 across c and 3.7 along c). The plasmon is given for light polarised across c, where the crystal conducts best. That polarisation's ε₁ first rises through zero at 1.70 eV, but with an ε₂ of 14 that is too damped to count as a plasmon. The lowest zero that is sharp, or has little loss, is the plasmon at 15.95 eV.", "For light polarised across c, the ε₂ of the transitions between bands is already over 1 at 0.3 eV, the lowest energy that is looked at, so no onset is given. A clear window, in which it stays under 1 just above the plasmon, is looked for only where the plasmon lies under 5 eV.", "The absorption of a small sphere of it in water has no strong, clear peak between 0.5 and 5 eV, but rises to 55 μm² per μm³ by 5 eV. The sphere's plasmon needs ε₁ near −3.5 and a small ε₂.", "From 4.48 eV to 6.51 eV, ε₁ is negative for one polarisation and positive for another, and that is the widest of several such stretches. But to count as hyperbolic it has to be larger in size than ε₂ in both, and no such range is 0.05 eV wide. Within that stretch it comes nearest at 6.06 eV, where ε is 1.8 + 7.4i across c and −1.7 + 7.2i along c."]}, "run_times": {"this_property": ["r²SCAN single point with independent-particle optics (10 atoms, 324 k-points, 162-point k-mesh for the optics, 153 bands, k·p interpolation between the k-points): 1.7 min on 4 vCPUs (AMD EPYC)."]}}